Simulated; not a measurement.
{"formula": "ZnTiO3", "space_group": "R-3", "property": "barrier to an ion's migration", "of": {"ion": "O", "charge": -2, "mechanism": "vacancy", "path": "the easiest"}, "method": {"name": "r²SCAN in a supercell, on paths from nudged elastic bands in the learned potential PET-MAD", "program": "The DFT code, with UPET 0.3.1 and ASE 3.30 for the paths", "known_error": "For doubly charged ions in crystals without moments we have compared only four barriers with measurements, which plain r²SCAN missed by 0.1 to 0.3 eV, three of them too low."}, "notes": ["The barrier is the least energy, above the lowest form of one isolated vacancy, at which the hops that were found join into an endless path. The energy to make the vacancy, its binding to other defects, and zero-point motion are left out.", "The supercell has 80 atoms and repeats every 10.1 Å, with the crystal's lattice held. The vacancy is made by removing O²⁻, against a uniform background charge, so no polaron goes with it.", "The potential's own values come from structures that the learned potential PET-MAD relaxed and DFT didn't. The potential was trained on r²SCAN, and has no notion of charge.", "Fixed settings of the search for hops, unless a run says otherwise: BFGS relaxes the defect's forms to 0.015 eV/Å or for 150 steps, whichever comes first. A band starts with 5 to 9 images between its ends, and has springs of 1 eV/Å² and the improved tangent. FIRE moves it to 0.3 eV/Å or for 25 steps, and then, with its top image climbing and looser limits for the others, to 0.04 eV/Å or for 80 steps. A band that passes a resting place is split there. A top image that hasn't settled is then moved on its own, by BFGS. A hop is given up if its ends relax to other places, if over 0.12 eV/Å is left on its top image, or if an atom jumps over 2.2 Å between images. In a larger cell BFGS relaxes each form and saddle to 0.01 eV/Å or for 110 steps, with a saddle kept from moving along its band. Any band still running 120 minutes into the search is stopped, and so is any relaxation at 180 minutes.", "Fixed settings of DFT's correction of a hop: it takes up to 10 quasi-Newton steps, which start from the potential's force constants and move no atom over 0.2 Å. They end once the next is predicted to change the energy by under 0.02 eV, or 0.06 after the last that is allowed, and that change is added. A saddle whose first forces reach 0.15 eV/Å (rms) is also tested by a step off it, if any step is left.", "The remaining notes are on the crystal's structure and ground state.", "In a wide-gap oxide of Ti, V, Nb, Ta, Mo or W, the gap in r²SCAN is typically 0 to 15% below the measured edge of absorption, by our tests."], "caution": "Some of these results are doubtful; see the notes after them.", "values": {"barrier_eV": 0.75, "path_crosses_the_crystal": "in the ab plane", "hops_calculated_in_DFT": [{"between": "two O sites", "length_Å": 2.61, "saddle_above_the_lowest_form_eV": 0.56}, {"between": "two O sites", "length_Å": 2.7, "direction": "in the ab plane", "saddle_above_the_lowest_form_eV": 0.75}], "neighbours_of_the_moving_ion": {"at_the_limiting_saddle": "1 Ti at 1.86 Å and 2 Zn at 1.97 to 2.04 Å", "nearest_other_atom_there": "O at 2.53 Å", "nearest_Ti_there_had_they_not_moved": "1.79 Å", "nearest_Ti_when_it_is_on_its_lattice_site": "2 at 1.87 to 2.09 Å"}, "by_the_learned_potential_alone": {"barrier_without_size_correction_eV": 0.93, "energies_along_the_limiting_hop_without_size_correction_eV": [0.0, 0.53, 0.93, 0.81, 0.58, 0.24, 0.01], "limiting_hop_bows_by_Å": 0.3}}, "structure": {"cell": {"a": 5.071, "c": 13.874}, "sites": [["Zn", "6c", 0, 0, 0.1395], ["Ti", "6c", 0, 0, 0.3542], ["O", "18f", 0.0163, 0.3702, 0.9209]], "relaxed_in": "r²SCAN", "starting_structure": "a calculated one from the Materials Project"}, "ground_state": {"method": "r²SCAN", "program": "dft", "energy_above_hull_meV_per_atom": 9, "magnetic_order": "none"}, "notes_on_the_results": {"notes": ["The barrier isn't corrected for the strain between the defect and its periodic copies, which is often worth 0.1 eV. The potential's correction, from a cell of 320 atoms (14.9 Å), wasn't applied, since its energies, on structures that it relaxed and DFT didn't, shift there against each other by up to 0.08 eV, which for an anion's vacancy may come from a change of its charge in the potential, and not from strain. By a sum over point charges, the charge's interaction with its copies makes the barrier too high by about 0.5 eV divided by the static permittivity, which wasn't calculated.", "On the potential's vacancy and saddle, r²SCAN found forces of 0.11 eV/Å (rms). Relaxing them in r²SCAN moved atoms by up to 0.03 Å. That took 1 step for the vacancy and 1 step for the saddle.", "Joining hops into one network in all three directions takes 1.33 eV, by a calculation that rests partly on structures which only the potential relaxed.", "In the supercell the potential has 0.93 eV for the saddle that limits its own easiest path, and on the same structures, with no atom moved, a second potential, PET-OMat, has 0.90 eV.", "The search follows a limited number of forms and hops, and can miss a lower path. Of 11 candidate hops, 7 were followed to a saddle.", "The remaining notes are on the crystal's structure and ground state.", "Only estimates put some other structures of this formula higher, so one may still be lower. They rest partly on a stored DFT result in the DFT code's r²SCAN, and partly on structures that a learned potential relaxed, and DFT didn't."]}, "run_times": {"this_property": ["The learned potential PET-MAD, relaxations and nudged elastic bands for a vacancy's hops (79 atoms, at least 7 paths, minima and saddles relaxed again with 319 atoms): 4.0 min on 16 vCPUs (AMD EPYC).", "The learned potential PET-MAD, finite-difference Hessian to precondition DFT's steps, 3 runs (79 atoms): 58 s to 2.1 min each on 4 vCPUs, summing to 4.1 min.", "r²SCAN single point, 6 runs (79 atoms, 1 k-point, charged cell): 12 to 20 s each on 4 vCPUs (AMD EPYC), summing to 1.7 min.", "Together these used 88 vCPU-minutes."]}}